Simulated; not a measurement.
{"formula": "LuIr", "space_group": "Pm-3m", "property": "relaxed structure and ground state", "method": {"name": "HSEsol", "program": "dft", "in_general": "The crystal is relaxed with density functional theory in a plane-wave PAW code, using HSEsol, a hybrid of PBEsol with a quarter of exact exchange at short range, with spin. DFT starts from a learned potential's guess (PET-MAD or PET-OMat) where that lies near the starting structure, and from the starting structure too where the guess goes far. A few collinear magnetic orders are tried wherever a moment survives, and the relaxation keeps the starting symmetry unless such an order lowers it. All this is at 0 K, for perfectly ordered crystals, without zero-point energy, spin–orbit coupling, a Hubbard U or long-range dispersion forces. Here r²SCAN relaxes each crystal first and searches its magnetic orders. HSEsol then relaxes it again on a coarser k-mesh, and its energy is corrected to the usual mesh by the change that r²SCAN shows between the two. In HSE06, where we tested it, that leaves an error of about 2 meV per atom in an insulator, and up to 20 in a metal. Where both functionals give a crystal no moments and a gap of over 0.15 eV, and r²SCAN shows that the coarser mesh displaces its structure, that is corrected in the same way.", "caveats": ["HSEsol keeps HSE06's screening length, which HSE06's authors chose partly by its agreement with 13 solids' measured band gaps."]}, "notes": ["HSEsol began from r²SCAN's result, and ran on a coarser k-mesh. Its energy is corrected to the usual mesh by the change that r²SCAN shows between the two, which in a metal leaves it uncertain by 5 to 20 meV per atom."], "values": {"volume_Å3_per_atom": 18.17, "density_g_per_cm3": 16.78, "formation_energy_eV_per_atom": -1.02, "band_gap_eV": 0.0, "magnetic_order": "none"}, "structure": {"cell": {"a": 3.312}, "sites": [["Lu", "1a", 0, 0, 0], ["Ir", "1b", 0.5, 0.5, 0.5]], "relaxed_in": "HSEsol", "starting_structure": "a measured one from the Crystallography Open Database", "before_relaxation": {"space_group": "Pm-3m", "cell": {"a": 3.332}, "sites": [["Lu", "1a", 0, 0, 0], ["Ir", "1b", 0.5, 0.5, 0.5]]}}, "measured": ["Measured at an unlisted temperature: a = 3.332 Å (Dwight et al., Acta Crystallographica 18, 835, 1965; COD 2310895). The relaxed volume is 1.8% smaller."], "notes_on_the_results": {"notes": ["Relaxed LuIr: space group Pm-3m, 2 atoms in the primitive cell, 18.17 Å³ per atom, 16.78 g/cm³", "Neighbours: Lu has 8 Ir at 2.87 Å and 6 Lu at 3.31 Å. Ir has 8 Lu at 2.87 Å and 6 Ir at 3.31 Å.", "Formation energy: −1.020 eV per atom, from hcp Lu (space group P6_3/mmc, ferromagnetic in the lowest state that our search found in HSEsol, unlike the real metal) and fcc Ir (space group Fm-3m).", "Magnetism: no moments. No lower state with moments came from a search in r²SCAN, or from a start with high spins in HSEsol.", "r²SCAN had relaxed the crystal to 18.55 Å³ per atom.", "Band gap (HSEsol): none, so it is a metal."]}, "run_times": {"this_calculation": ["r²SCAN single point, 6 runs (2 atoms): from 1 s (1,458 k-points, light settings) to 13 s (1,458 k-points, spin-polarised, light settings) on 4 vCPUs, summing to 31 s.", "r²SCAN relaxation, 5 runs (2 atoms, 4 steps): from 22 s (5,488 k-points) to 2.9 min (5,488 k-points, spin-polarised) on 4 vCPUs, summing to 5.2 min.", "HSEsol single point, 3 runs (2 atoms, 1,372 k-points, spin-polarised): 69 s to 1.8 min each on 16 vCPUs, summing to 4.2 min.", "HSEsol relaxation (2 atoms, 1,372 k-points, spin-polarised, 5 steps): 5.4 min on 16 vCPUs (AMD EPYC).", "Together these used 2.9 vCPU-hours."]}}